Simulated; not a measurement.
{"formula": "BaTm2Se4", "space_group": "Pnma", "property": "phonon spectrum", "method": {"name": "harmonic phonons by finite displacements in r²SCAN+rVV10", "program": "Our DFT code for the forces and phonopy 4.13 for the interpolation, with our own scripts for the force constants and sums", "known_error": "In our tests of r²SCAN on insulators without moments, the highest optical frequency at Γ, without any longitudinal shift, was typically 1.3% from the measured one (91 crystals) and the entropy at 298 K 1.2% (62), with nine in ten within about 6 and 4%, but one soft polar mode was 30% too low."}, "notes": ["The force constants are from frozen waves at 8 distinct wavevectors, on a superlattice that is at least 8 Å across.", "The LO–TO splitting is from Born charges and ε∞ found by perturbation theory in our DFT code with r²SCAN.", "The optical frequencies at Γ are without the shift of the longitudinal modes.", "On a superlattice under 10 Å across the displacements may be off by 5% or more, since it has few of the long waves on which they rest.", "The sums over the modes are given whether or not the crystal survives to each temperature, and leave out anharmonicity and thermal expansion.", "The sums also lack the part of the 4f electrons that are held in the core.", "An instability between the calculated wavevectors could be missed, as could a weak one to a uniform strain.", "The Debye temperature is that of a Debye spectrum with the same mean frequency, and can lie far from the usual one, which rests on the sound waves.", "The dispersion's lines are in the reciprocal axes of the conventional cell, and run from Γ up to the wave that doubles the primitive cell. A point with * is interpolated, which is least sure for the lowest branches, and can make a real mode imaginary. At ζ = 0 the longitudinal modes have their shift for that direction. On a superlattice under 10 Å across, a low mode with * can be off by half or more, as one was in our test of HfVGe.", "Wavevectors q are in the reciprocal axes of the conventional cell.", "Our tests of these vibrations against measurement had no crystal with a partly filled 4f shell in the core.", "The remaining notes are on the crystal's structure and ground state.", "Tm is calculated as trivalent, with its 4f electrons held in the core, so their moment and levels are left out. Its PAW file is pslibrary's, regenerated with an added f projector that was set by agreement with VASP.", "Tm's empty 4f level may really lie below the conduction band, and narrow the gap.", "The gap in r²SCAN+rVV10 is typically 20 to 30% too narrow, by our tests."], "structure": {"cell": {"a": 12.638, "b": 4.119, "c": 14.912}, "sites": [["Ba", "4c", 0.2402, 0.25, 0.1654], ["Tm", "4c", 0.0628, 0.25, 0.3914], ["Tm", "4c", 0.0795, 0.25, 0.9007], ["Se", "4c", 0.0854, 0.25, 0.5763], ["Se", "4c", 0.2942, 0.25, 0.841], ["Se", "4c", 0.3755, 0.25, 0.525], ["Se", "4c", 0.4752, 0.25, 0.2833]], "relaxed_in": "r²SCAN+rVV10", "starting_structure": "a measured one from the Crystallography Open Database"}, "values": {"has_imaginary_modes": false, "highest_frequency_cm-1": 221, "optical_frequencies_at_gamma_cm-1": [38, 41, 41, 45, 45, 48, 49, 52, 57, 58, 58, 61, 62, 64, 66, 70, 72, 74, 74, 76, 79, 81, 83, 94, 96, 97, 98, 100, 102, 105, 106, 108, 110, 114, 115, 116, 118, 120, 124, 131, 131, 131, 133, 134, 134, 135, 138, 138, 140, 140, 140, 143, 143, 144, 145, 145, 146, 146, 147, 149, 149, 150, 151, 158, 158, 163, 164, 168, 170, 171, 179, 182, 184, 188, 190, 194, 196, 204, 204, 206, 211], "highest_longitudinal_frequency_at_gamma_cm-1": 221, "frequencies_at_zone_boundary_cm-1": {"q = (0, 0, 1/2)": [22, 22, 26, 26, 43, 43, 48, 48, 50, 50, 52, 52, 56, 56, 58, 58, 59, 59, 73, 73, 75, 75, 78, 78, 83, 83, 93, 93, 97, 97, 100, 100, 107, 107, 110, 110, 116, 116, 119, 119, 125, 125, 131, 131, 132, 132, 134, 134, 138, 138, 138, 138, 141, 141, 143, 143, 144, 144, 146, 146, 146, 146, 149, 149, 151, 151, 162, 162, 166, 166, 170, 170, 179, 179, 188, 188, 190, 190, 197, 197, 203, 203, 217, 217], "q = (1/2, 0, 0)": [26, 26, 28, 28, 44, 44, 47, 47, 48, 48, 52, 52, 52, 52, 61, 61, 67, 67, 72, 72, 75, 75, 77, 77, 84, 84, 90, 90, 93, 93, 98, 98, 102, 102, 114, 114, 117, 117, 119, 119, 128, 128, 131, 131, 132, 132, 133, 133, 134, 134, 138, 138, 140, 140, 143, 143, 147, 147, 148, 148, 148, 148, 150, 150, 153, 153, 164, 164, 165, 165, 168, 168, 177, 177, 182, 182, 196, 196, 198, 198, 206, 206, 209, 209], "q = (1/2, 0, 1/2)": [34, 34, 35, 35, 36, 36, 38, 38, 56, 56, 58, 58, 59, 59, 59, 59, 61, 61, 68, 68, 75, 75, 77, 77, 78, 78, 82, 82, 98, 98, 98, 98, 110, 110, 112, 112, 118, 118, 118, 118, 129, 129, 131, 131, 132, 132, 132, 132, 135, 135, 138, 138, 140, 140, 143, 143, 147, 147, 148, 148, 148, 148, 149, 149, 159, 159, 159, 159, 166, 166, 168, 168, 178, 178, 182, 182, 195, 195, 196, 196, 209, 209, 211, 211], "q = (1/2, 1/2, 0)": [62, 62, 62, 62, 68, 68, 68, 68, 72, 72, 72, 72, 76, 76, 76, 76, 78, 78, 78, 78, 85, 85, 85, 85, 91, 91, 91, 91, 102, 102, 102, 102, 111, 111, 111, 111, 116, 116, 116, 116, 129, 129, 129, 129, 140, 140, 140, 140, 144, 144, 144, 144, 151, 151, 151, 151, 154, 154, 154, 154, 157, 157, 157, 157, 161, 161, 161, 161, 166, 166, 166, 166, 175, 175, 175, 175, 177, 177, 177, 177, 189, 189, 189, 189], "q = (0, 1/2, 0)": [64, 64, 64, 64, 67, 67, 69, 69, 70, 70, 70, 70, 74, 74, 76, 76, 78, 78, 78, 78, 82, 82, 87, 87, 88, 88, 98, 98, 101, 101, 103, 103, 107, 107, 111, 111, 115, 115, 120, 120, 127, 127, 130, 130, 142, 142, 142, 142, 145, 145, 147, 147, 150, 150, 150, 150, 151, 151, 155, 155, 155, 155, 157, 157, 159, 159, 159, 159, 166, 166, 170, 170, 174, 174, 176, 176, 177, 177, 177, 177, 189, 189, 189, 189], "q = (1/2, 1/2, 1/2)": [64, 64, 64, 64, 68, 68, 68, 68, 70, 70, 70, 70, 75, 75, 75, 75, 78, 78, 78, 78, 82, 82, 82, 82, 94, 94, 94, 94, 102, 102, 102, 102, 110, 110, 110, 110, 116, 116, 116, 116, 130, 130, 130, 130, 139, 139, 139, 139, 145, 145, 145, 145, 151, 151, 151, 151, 153, 153, 153, 153, 158, 158, 158, 158, 161, 161, 161, 161, 167, 167, 167, 167, 173, 173, 173, 173, 179, 179, 179, 179, 189, 189, 189, 189], "q = (0, 1/2, 1/2)": [65, 65, 66, 66, 67, 67, 67, 67, 71, 71, 71, 71, 72, 72, 73, 73, 77, 77, 79, 79, 81, 81, 85, 85, 89, 89, 101, 101, 102, 102, 103, 103, 104, 104, 111, 111, 116, 116, 119, 119, 125, 125, 132, 132, 142, 142, 142, 142, 145, 145, 146, 146, 150, 150, 151, 151, 152, 152, 154, 154, 155, 155, 155, 155, 161, 161, 162, 162, 166, 166, 168, 168, 173, 173, 174, 174, 177, 177, 178, 178, 189, 189, 190, 190]}, "dispersion_cm-1": {"(ζ, 0, 0)": {"ζ = 0": [0, 0, 0, 38, 41, 41, 45, 45, 48, 49, 52, 57, 58, 58, 61, 62, 64, 66, 70, 72, 74, 74, 77, 79, 81, 83, 94, 96, 97, 99, 100, 102, 106, 108, 110, 112, 114, 115, 118, 118, 120, 124, 131, 131, 131, 133, 134, 134, 135, 138, 138, 140, 140, 140, 143, 144, 145, 145, 146, 146, 147, 149, 149, 150, 150, 151, 157, 161, 163, 168, 170, 171, 179, 182, 184, 189, 190, 194, 196, 202, 204, 206, 209, 211], "ζ = 1/4*": [13, 14, 25, 35, 38, 42, 44, 45, 47, 49, 51, 56, 56, 59, 61, 62, 66, 68, 70, 72, 73, 75, 76, 78, 80, 85, 90, 93, 96, 98, 98, 103, 103, 105, 109, 114, 115, 116, 118, 121, 123, 125, 131, 131, 131, 132, 134, 134, 134, 137, 138, 139, 140, 140, 143, 143, 146, 146, 147, 147, 148, 149, 149, 150, 151, 153, 158, 163, 164, 167, 169, 171, 177, 181, 183, 184, 194, 195, 196, 201, 204, 207, 208, 211], "ζ = 1/2": [26, 26, 28, 28, 44, 44, 47, 47, 48, 48, 52, 52, 52, 52, 61, 61, 67, 67, 72, 72, 75, 75, 77, 77, 84, 84, 90, 90, 93, 93, 98, 98, 102, 102, 114, 114, 117, 117, 119, 119, 128, 128, 131, 131, 132, 132, 133, 133, 134, 134, 138, 138, 140, 140, 143, 143, 147, 147, 148, 148, 148, 148, 150, 150, 153, 153, 164, 164, 165, 165, 168, 168, 177, 177, 182, 182, 196, 196, 198, 198, 206, 206, 209, 209]}, "(0, ζ, 0)": {"ζ = 0": [0, 0, 0, 38, 41, 41, 45, 45, 48, 49, 52, 57, 58, 58, 61, 62, 64, 66, 70, 72, 74, 74, 77, 79, 81, 83, 94, 96, 97, 99, 100, 102, 105, 106, 108, 110, 114, 115, 116, 118, 120, 124, 131, 131, 133, 133, 134, 135, 136, 138, 138, 140, 140, 143, 143, 144, 145, 145, 146, 146, 147, 149, 149, 150, 151, 157, 158, 163, 165, 168, 170, 171, 179, 182, 184, 189, 190, 194, 196, 204, 204, 206, 209, 211], "ζ = 1/4*": [43, 45, 52, 53, 55, 57, 59, 61, 61, 66, 66, 68, 68, 70, 73, 74, 79, 80, 80, 82, 87, 87, 90, 92, 94, 94, 99, 100, 100, 101, 103, 103, 104, 104, 107, 107, 108, 110, 110, 115, 116, 120, 122, 124, 134, 136, 136, 137, 139, 143, 143, 145, 145, 146, 147, 147, 149, 150, 151, 152, 153, 155, 156, 157, 159, 160, 161, 163, 167, 168, 169, 171, 172, 174, 179, 180, 180, 182, 183, 190, 192, 193, 195, 200], "ζ = 1/2": [64, 64, 64, 64, 67, 67, 69, 69, 70, 70, 70, 70, 74, 74, 76, 76, 78, 78, 78, 78, 82, 82, 87, 87, 88, 88, 98, 98, 101, 101, 103, 103, 107, 107, 111, 111, 115, 115, 120, 120, 127, 127, 130, 130, 142, 142, 142, 142, 145, 145, 147, 147, 150, 150, 150, 150, 151, 151, 155, 155, 155, 155, 157, 157, 159, 159, 159, 159, 166, 166, 170, 170, 174, 174, 176, 176, 177, 177, 177, 177, 189, 189, 189, 189]}, "(0, 0, ζ)": {"ζ = 0": [0, 0, 0, 38, 41, 41, 45, 45, 48, 49, 52, 57, 58, 58, 61, 62, 64, 66, 70, 72, 74, 74, 77, 79, 81, 83, 94, 96, 97, 99, 102, 102, 105, 106, 108, 110, 114, 116, 116, 118, 120, 131, 131, 131, 133, 134, 134, 135, 136, 138, 138, 140, 140, 140, 143, 143, 144, 145, 145, 146, 147, 147, 149, 149, 150, 151, 158, 163, 165, 168, 170, 171, 179, 182, 184, 189, 190, 194, 195, 196, 204, 206, 211, 221], "ζ = 1/4*": [11, 13, 22, 32, 36, 44, 45, 48, 49, 51, 53, 57, 58, 58, 59, 60, 60, 63, 68, 73, 73, 75, 77, 79, 83, 85, 91, 95, 96, 100, 102, 102, 106, 107, 107, 111, 113, 116, 118, 119, 121, 131, 131, 131, 131, 132, 134, 134, 137, 138, 138, 139, 140, 141, 143, 143, 144, 145, 145, 146, 146, 146, 149, 149, 150, 151, 160, 162, 165, 167, 170, 171, 179, 180, 186, 189, 190, 192, 196, 199, 202, 205, 213, 220], "ζ = 1/2": [22, 22, 26, 26, 43, 43, 48, 48, 50, 50, 52, 52, 56, 56, 58, 58, 59, 59, 73, 73, 75, 75, 78, 78, 83, 83, 93, 93, 97, 97, 100, 100, 107, 107, 110, 110, 116, 116, 119, 119, 125, 125, 131, 131, 132, 132, 134, 134, 138, 138, 138, 138, 141, 141, 143, 143, 144, 144, 146, 146, 146, 146, 149, 149, 151, 151, 162, 162, 166, 166, 170, 170, 179, 179, 188, 188, 190, 190, 197, 197, 203, 203, 217, 217]}}, "density_of_states": {"bin_width_cm-1": 20, "percent_of_modes": [0, 2, 7, 16, 11, 14, 9, 20, 13, 7, 2]}, "mean_frequency_cm-1": 122, "mean_frequency_by_element_cm-1": {"Ba": 91, "Tm": 102, "Se": 139}, "debye_temperature_of_the_mean_frequency_K": 233, "widest_gap_cm-1": 0, "zero_point_energy_meV_per_atom": 22.6, "vibrational_free_energy_meV_per_atom": {"50 K": 22, "100 K": 16, "200 K": -9, "298 K": -46, "600 K": -203, "1000 K": -471}, "vibrational_entropy_J_per_K_mol_atoms": {"50 K": 5.7, "100 K": 16.2, "200 K": 31.2, "298 K": 40.7, "600 K": 57.8, "1000 K": 70.5}, "isochoric_heat_capacity_J_per_K_mol_atoms": {"50 K": 10.7, "100 K": 19.2, "200 K": 23.2, "298 K": 24.2, "600 K": 24.7, "1000 K": 24.9}, "isochoric_specific_heat_at_298_K_J_per_g_K": 0.214, "mean_on_site_force_constant_N_per_m": {"Ba": 73, "Tm": 123, "Se": 97}, "rms_displacement_along_one_axis_at_298_K_Å": {"Ba": 0.095, "Tm": 0.088, "Se": 0.09}, "rms_displacement_along_one_axis_at_0_K_Å": {"Ba": 0.039, "Tm": 0.035, "Se": 0.042}, "rms_displacement_by_axis_at_298_K_Å": {"Ba": {"a": 0.097, "b": 0.089, "c": 0.1}, "Tm": {"a": 0.092, "b": 0.084, "c": 0.088}, "Se": {"a": 0.092, "b": 0.086, "c": 0.093}}}, "ground_state": {"method": "r²SCAN+rVV10", "program": "our DFT code", "energy_above_hull_meV_per_atom": 0, "magnetic_order_without_4f_moments": "none"}, "notes_on_the_results": {"notes": ["The zone's boundary is listed only where a wave doubles the cell. The softest mode there has 44% of its kinetic energy on Tm, 39% on Se and 17% on Ba, and moves the atoms mostly along a.", "The spectrum has no gap wider than 6 cm⁻¹."]}, "run_times": {"this_property": ["Our DFT code, r²SCAN+rVV10 single point, 115 runs: from 40 s to 3.5 min (both of those: 56 atoms, 16 k-points) on 16 vCPUs, summing to 3.4 h.", "Our DFT code, r²SCAN DFPT permittivity and Born charges with their ground state (28 atoms, 24 k-points, 128-point k-mesh for the field's response in a reduced basis): 5.4 min on one H100 GPU.", "phonopy, phonon spectrum and thermal properties from given force constants (28 atoms): 4 s on 4 vCPUs (AMD EPYC).", "phonopy, phonon density of states from given force constants (28 atoms): 2 s on 4 vCPUs (AMD EPYC).", "phonopy, phonon dispersion from given force constants (28 atoms): 2 s on 4 vCPUs (AMD EPYC).", "Together these used 55 vCPU-hours and 5.4 min of an H100."]}}